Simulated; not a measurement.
{"formula": "NaAlSeS", "space_group": "Cc", "property": "orbital make-up of the electronic states", "method": {"name": "r²SCAN, with Löwdin's projections of the states", "program": "our DFT code", "known_error": "In our tests on 61 crystals, our DFT code and VASP agreed within 0.05 eV on a centre and 1 point on a share nine times in ten, but another choice of orbitals often changes a share by 10 to 60% of itself, and typically moves a centre by 0.1 eV, or by 0.3 for an early metal's d and 0.7 for a metal's p."}, "notes": ["Our DFT code projects the states on free atoms' orbitals, made orthogonal by Löwdin's method, and our own script averages over energy, so counts and shares are approximate.", "A shell's centre is the mean energy of the middle 80% of its filled states, over all its element's atoms, and its marks are the means around their 10% and 90% points. Its count includes its share of the bonds, so a formally empty shell has one too.", "Energies are from the valence-band top, and states are counted down to −17 eV. A shell may have gaps between its marks, so its centre is a mean and needn't be a level. Weight in a distant band can pull a mark far out, and the centre too.", "The shares of the highest filled and the lowest empty state are means over any states that are degenerate with them. Those within 0.3 eV can differ, since a flatter band nearby can outweigh that state.", "These states are calculated without spin–orbit coupling, which would split Se 4p.", "The remaining notes are on the crystal's structure and ground state.", "The gap in r²SCAN is typically 20 to 30% too narrow, by our tests."], "caution": "Some of these results are doubtful; see the notes after them.", "structure": {"cell": {"a": 9.081, "b": 9.151, "c": 6.397, "beta": 133.08}, "sites": [["Na", "4a", 0, 0.1329, 0], ["Al", "4a", 0.014, 0.3807, 0.4935], ["Se", "4a", 0.1664, 0.1546, 0.7417], ["S", "4a", 0.103, 0.4103, 0.2421]], "relaxed_in": "r²SCAN", "starting_structure": "a calculated one from the Open Quantum Materials Database"}, "values": {"filled_shells": {"Al 3p": {"electrons_per_atom": 1.6, "centre_eV": null, "lower_mark_eV": null, "upper_mark_eV": -1.2}, "Se 4p": {"electrons_per_atom": 4.9, "centre_eV": -1.29, "lower_mark_eV": -3.7, "upper_mark_eV": -0.2}, "S 3p": {"electrons_per_atom": 4.9, "centre_eV": -1.8, "lower_mark_eV": -4.2, "upper_mark_eV": -0.5}}, "shares_within_0.3_eV_of_the_valence_band_top_percent": {"Se 4p": 75, "S 3p": 20, "Al 3p": 2, "the rest": 3}, "shares_within_0.3_eV_of_the_conduction_band_bottom_percent": {"Se 4p": 4, "S 3p": 3, "Al 3p": 1, "the rest": 93}, "shares_of_the_highest_filled_state_percent": {"Se 4p": 76, "S 3p": 18, "Al 3p": 3, "the rest": 3}, "shares_of_the_lowest_empty_state_percent": {"Se 4p": 2, "S 3p": 1, "the rest": 97}}, "ground_state": {"method": "r²SCAN", "program": "our DFT code", "energy_above_hull_meV_per_atom": 1, "magnetic_order": "none"}, "notes_on_the_results": {"notes": ["Part of Al 3p lies far down, among the s bands, which pull its lower mark down to −11.9 eV, and can pull its centre too, which comes out at −5.36 eV, so neither is given as a value.", "The rest of the states lies in shells that aren't named, such as most elements' outer s, or in no orbital, as between the atoms. At the conduction-band bottom it is so large that the named shells are a poor description. Most metals' empty p shells aren't projected on, so their neighbours' counts and shares take in part of that weight."]}, "run_times": {"this_property": ["Our DFT code, r²SCAN single point with density of states (8 atoms, 150 k-points, 1,452-point k-mesh for the density of states): 21 s on 16 vCPUs (AMD EPYC)."]}}